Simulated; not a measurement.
{"formula": "Sr2YTaO6", "space_group": "Fm-3m", "property": "band gap", "method": {"name": "HSE06, without phonons or spin–orbit coupling, but for the values that name the coupling", "program": "dft"}, "notes": ["The change that spin–orbit coupling makes to the gap is from HSE06 made self-consistent with it."], "structure": {"cell": {"a": 8.344}, "sites": [["Sr", "8c", 0.25, 0.25, 0.25], ["Y", "4a", 0, 0, 0], ["Ta", "4b", 0.5, 0.5, 0.5], ["O", "24e", 0.2631, 0, 0]], "relaxed_in": "r²SCAN", "starting_structure": "a guess, made by putting other elements into another crystal's structure, and relaxing or resizing it with learned potentials"}, "values": {"band_gap_eV": 5.05, "gap_type": "direct", "valence_top_at": "Γ", "conduction_bottom_at": "Γ", "least_direct_gap_eV": 5.05, "band_gap_with_spin_orbit_eV": 4.97, "least_direct_gap_with_spin_orbit_eV": 4.97}, "measured": ["Measured on Sr2YTaO6 (P21/c): band gap 4.7 eV (powder, diffuse reflectance).", "Measured on Sr2YTaO6 (P21/c): optical gap 4.7 eV (at room temperature, from the onset of optical absorption)."], "ground_state": {"method": "r²SCAN", "program": "dft", "energy_above_hull_meV_per_atom": 67, "band_gap_eV": 4.06, "band_gap_with_spin_orbit_eV": 3.98, "magnetic_order": "none"}, "notes_on_the_results": {"notes": ["The remaining notes are on the crystal's structure and ground state.", "The crystal lies 67 meV per atom above another structure of this formula, a measured one (COD 2100266) in space group P2_1/c."], "on_the_method": {"known_error": "In our tests on 35 oxides of early transition metals to which it gave over 4 eV, HSE06's gap was always wider than the measured one, mostly an edge of absorption, by 1.0 eV on average."}}, "run_times": {"this_property": ["HSE06 single point, 2 runs (10 atoms): 4 s (3×3×3 k-mesh) and 10 s (4×4×4 k-mesh) on 16 vCPUs (AMD EPYC).", "HSE06+SOC single point (10 atoms, 3×3×3 k-mesh): 12 s on 16 vCPUs (AMD EPYC).", "Together these used 6.9 vCPU-minutes."]}}